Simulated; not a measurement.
{"film": "hydrogenated amorphous silicon carbonitride (SiCN:H) with 21% H", "guest": "K", "charge": "0", "method": "Plane-wave PAW DFT in our DFT code, at Γ, in fixed periodic cells with one added atom of the guest. Many starts were proposed by a learned potential, and r²SCAN found every structure here, with a cutoff of 330 eV, coarse grids and a held total spin. Energies are single points at those structures, with a free spin and the program's search for lower electronic states, in r²SCAN, r²SCAN+rVV10 and PBEsol at 570 eV, and in HSE06 and DD-PBE0 at 510 eV. (The cutoffs are smooth, and the program's warnings quote their upper ends, 10% higher.) Another method may prefer another site, spin or path than r²SCAN's. DD-PBE0 is PBE0 with 1/ε∞ of exact exchange, here 0.23. A full shell with a wide gap was tested for a magnetic state only in r²SCAN. There is no spin–orbit coupling, and no thermal or zero-point term. A cell's highest filled and lowest empty Kohn–Sham levels are given where they lie at the guest, shifted for its images, which can put them outside the gap.", "cells": "The film is modelled by 5 periodic cells, with no surface, which were chosen from 12 for a low energy and a wide gap. Each was built from chosen groups, with no dangling bond, by Wooten, Winer and Weaire's bond switching on our own rough springs, at a chosen 2.35 g/cm³, so its chemistry is assumed, and a deposited film has more defects. The learned potential PET-MAD-S 1.6 then relaxed each, with or without a brief anneal, and kept whichever of 60 or more local disturbances lowered it, and r²SCAN+rVV10 relaxed it to zero stress. This record uses 2 of them. Once relaxed, the first has one twofold N.", "check_against_measurements": "This film and charge haven't been checked. In the method's main check, which it missed, singly charged ions' barriers in SiO₂ and As₂Se₃ were about a quarter too low. Six looser comparisons were from 56% too low to 31% too high, and four disputed or doubtful measurements were missed by factors of 2 to 9.", "known_errors": "Cells' barriers scatter by a median 21% of their mean. A missed chain leaves a barrier too high, and a missed site too low. Searched twice as hard from another seed, 11 barriers under 2.8 eV moved by a mean of 7% (37% at worst). Higher ones are usually too high: 11 moved by a mean of 12% (39% at worst), mostly downwards. The RPA, at r²SCAN's structures, differed from 113 full shells' barriers by a mean of 4%, and VASP's r²SCAN from 14 barriers by 1%. In cells four times as large, 9 barriers at charge +1 moved by a mean of 1.4%, and 3 other saddles weren't found again. Real films have rarer and deeper traps, and other defects, than a few small cells do.", "film_alone": {"atoms_in_a_cell": {"Si": 46, "N": 32, "C": 26, "H": 28}, "density_g_per_cm3": 2.51, "r²SCAN_permittivity_at_Γ_as_a_median_of_three_cells": {"static": 7.48, "optical": 4.29}, "gap_at_Γ_eV": {"r²SCAN": 3.16, "r²SCAN+rVV10": 3.14, "PBEsol": 2.68, "HSE06": 3.91, "DD-PBE0": 4.5}, "flaws_summed_over_these_cells": {"N with 2 bonds": 1, "C with 5 bonds": 1, "Si with 5 bonds": 1, "N with 4 bonds": 1}}, "definitions": "A cell's barrier is the highest top on the lowest chain of hops found that takes the guest from its lowest site to a site at least 10 Å away, and counts from the lowest site. The search, in r²SCAN, pulled the guest from the low sites in many directions, ran elastic bands between some of them, converged the saddles that mattered, and relaxed to both sides of each. The other methods were run only at the first site and r²SCAN's one or two highest tops, so they can miss their own highest. It's that atom's own barrier, with no field and no other defect. The charge is the whole cell's, and the barrier has no correction for its images. The film's strain energy is that of its atoms as they stand, with the guest taken away, over the untouched film. Its lasting change compares the last site with the first, each emptied and relaxed. Two of the film's atoms count as bonded up to 0.33 Å over their covalent radii's sum, unless both are Si, Ge, B or P and they share two or more N, O or C neighbours. A bond is listed as broken or made only if their distance also changes by over 0.5 Å, and a metal's contacts with metals, Si or Ge aren't listed.", "this_charge's_mean_energy_over_the_stablest_at_mid-gap_eV": {"r²SCAN": 0.0, "HSE06": 0.0}, "mean_barrier_eV": {"r²SCAN": 2.79, "r²SCAN+rVV10": 2.8, "PBEsol": 2.53, "HSE06": 2.73, "DD-PBE0": 2.73}, "methods_spread_percent_of_r²SCAN's": 10, "methods_agree_on_the_cells'_order": true, "rates": {"about": "log₁₀ of the rate a second of such a move, from each method's mean barrier, with an assumed prefactor of 10¹³ a second, no field, and the film and the charge unchanged. An error of 0.2 eV is 1.5 powers of ten at 400 °C.", "100 °C": {"r²SCAN": -24.7, "r²SCAN+rVV10": -24.8, "PBEsol": -21.2, "HSE06": -23.9, "DD-PBE0": -23.9, "r²SCAN's_slowest_and_fastest_cells": [-40.3, -9.0]}, "400 °C": {"r²SCAN": -7.9, "r²SCAN+rVV10": -8.0, "PBEsol": -5.9, "HSE06": -7.4, "DD-PBE0": -7.4, "r²SCAN's_slowest_and_fastest_cells": [-16.5, 0.8]}}, "by_cell": {"cell 1": {"search": "5 paths that a learned potential proposed, 216 pulls (10 of them drawing together atoms of the film that had lost a bond) and 9 bands met 56 sites and 21 converged saddles, in 7,301 force calls, of which the last 3,776 gained little or nothing.", "barrier_eV": {"r²SCAN+rVV10": 1.67, "PBEsol": 1.62, "HSE06": 1.61, "DD-PBE0": 1.62}, "r²SCAN": {"lowest_site": {"film's_bonds_changed": {"broken": {"Si–N": 1, "Si–C": 2}, "made": {"Si–C": 1, "Si–N": 1}}, "neighbours_Å": "N 2.73, N 2.73, N 2.79, N 2.84, H 2.87, N 3.03, C 3.04", "guest's_Bader_charge_e": 0.82, "cell's_moment_μB": 1.0, "film's_strain_energy_eV": -0.01, "atoms_within_3.6_Å_of_the_guest_xyz": "N -1.39 2.28 -0.57; N -1.35 -2.37 -0.20; N 2.38 -0.48 1.37; N 1.45 2.26 -0.93; H -1.16 -0.30 2.61; H -2.27 -1.93 -0.28; N 0.15 2.47 1.75; C 2.18 -1.61 -1.37; Si -0.83 -2.57 1.43; H -1.23 -0.87 -2.67; Si -0.10 2.63 -1.72; Si 1.52 2.85 0.76; Si 3.26 -0.59 -0.17; C -1.65 -1.28 2.58; H -0.19 1.70 -2.87; C -0.56 -1.72 -2.82; H -3.37 0.32 -0.05; C 1.04 -2.98 1.42; Si -1.27 3.16 1.01"}, "highest_top": {"distance_from_the_lowest_site_Å": 9.0, "film's_bonds_changed_since_then": {"made": {"Si–C": 1}}, "neighbours_Å": "H 2.11, H 2.14, H 2.38, H 2.42, H 2.56, H 2.89", "guest's_Bader_charge_e": 0.82, "cell's_moment_μB": 1.0, "guest's_Hirshfeld_moment_μB": 0.03, "film's_strain_energy_eV": 0.94, "atoms_within_3.6_Å_of_the_guest_xyz": "H -1.40 -0.24 1.56; H -0.08 -0.85 -1.96; H 1.27 0.33 -1.99; H 1.72 1.61 0.54; N 2.10 0.84 1.13; H -2.04 0.42 -1.48; C 0.62 -0.30 -2.59; H -0.93 -2.73 0.20; H -2.39 -1.74 0.29; Si -0.97 -0.21 2.96; H -0.78 2.98 0.58; H 1.68 -2.34 -1.53; C -2.02 -2.75 0.06; C -2.23 0.75 -2.51"}, "hops": [{"top_eV": 1.26, "neighbours_at_the_top_Å": "H 2.12, H 2.43, H 2.46, N 2.55, H 2.75, N 2.96", "next_site_eV": 0.52, "neighbours_there_Å": "N 2.66, H 2.67, N 2.74, H 2.75, H 2.77, N 2.89", "guest_moves_Å": 5.2, "film's_largest_move_Å": 1.5, "lesser_sites_passed": 1}, {"top_eV": 0.8, "neighbours_at_the_top_Å": "H 2.35, H 2.45, H 2.62, N 2.71, H 2.82, N 3.19, N 3.31, Si 3.38", "next_site_eV": 0.48, "neighbours_there_Å": "H 2.46, H 2.54, H 2.64, H 2.69, N 2.70, H 2.94, N 3.06, N 3.17", "guest_moves_Å": 0.7, "film's_largest_move_Å": 2.0}, {"top_eV": 0.74, "neighbours_at_the_top_Å": "H 2.19, H 2.30, N 2.64, H 2.65, N 2.81, Si 2.84, N 2.92, N 2.95", "next_site_eV": 0.39, "neighbours_there_Å": "H 2.32, H 2.35, H 2.38, H 2.48, H 2.58, N 2.65, N 2.81", "guest_moves_Å": 2.9, "film's_largest_move_Å": 1.1, "lesser_sites_passed": 1}, {"top_eV": 0.88, "neighbours_at_the_top_Å": "H 2.32, H 2.35, H 2.38, H 2.45, H 2.59, N 2.65, N 2.81", "next_site_eV": 0.29, "neighbours_there_Å": "H 2.33, H 2.39, H 2.43, H 2.44, H 2.58, N 2.64, N 2.74", "guest_moves_Å": 0.1, "film's_largest_move_Å": 0.7}, {"neighbours_at_the_top_Å": "H 2.11, H 2.14, H 2.38, H 2.42, H 2.56, H 2.89", "next_site_eV": 0.82, "neighbours_there_Å": "H 2.27, H 2.40, H 2.42, H 2.51, H 2.57, N 3.18", "guest_moves_Å": 3.5, "film's_largest_move_Å": 0.9}], "film's_bonds_changed_at_the_end": "none", "lasting_change_in_the_film_eV": 0.0}}, "cell 2": {"search": "6 paths that a learned potential proposed, 844 pulls (53 of them drawing together atoms of the film that had lost a bond) and 15 bands met 117 sites and 45 converged saddles, in 24,977 force calls, of which the last 14,075 gained little or nothing.", "barrier_eV": {"r²SCAN": 3.95, "r²SCAN+rVV10": 3.94, "PBEsol": 3.44, "HSE06": 3.85, "DD-PBE0": 3.85}, "r²SCAN": {"lowest_site": {"film's_bonds_changed": {"broken": {"Si–N": 1, "Si–C": 2, "C–H": 1}, "made": {"Si–H": 1, "Si–C": 1}}, "neighbours_Å": "H 2.49, H 2.67, N 2.83, N 2.86, N 3.25, N 3.31", "guest's_Bader_charge_e": 0.87, "cell's_moment_μB": 1.0, "film's_strain_energy_eV": 1.35, "atoms_within_3.6_Å_of_the_guest_xyz": "H 0.04 2.23 1.11; H 1.04 -2.20 -1.10; N -2.49 -1.08 0.80; N -1.34 0.39 -2.50; H -0.82 0.98 2.73; H -0.71 -0.15 -3.10; N -2.54 2.00 0.31; N -0.40 -1.83 2.74; H 1.31 0.18 -3.14; Si -3.36 0.43 0.39; H 3.48 0.16 -0.29"}, "highest_top": {"distance_from_the_lowest_site_Å": 7.4, "film's_bonds_changed_since_then": "none", "neighbours_Å": "H 2.03, H 2.41, N 2.47, N 2.52, Si 2.75", "guest's_Bader_charge_e": 0.77, "cell's_moment_μB": 1.0, "film's_strain_energy_eV": 3.37, "atoms_within_3.6_Å_of_the_guest_xyz": "H 1.28 -0.56 1.48; H -1.88 1.10 1.03; N 0.36 0.07 -2.44; C -2.03 0.09 1.42; N 1.84 1.55 -0.74; Si -2.58 -0.94 -0.14; C 2.34 -0.30 1.46; Si 2.35 1.56 0.95; Si 2.04 0.46 -2.15; N -2.16 -0.91 -1.89; Si -0.69 -1.31 -2.69; H -1.33 2.57 -1.03; Si -0.50 1.51 -2.98; C -1.89 2.11 -1.86; Si 3.03 -1.58 0.17; H -1.44 2.93 1.17; C 1.22 2.46 2.13; H -3.06 0.18 1.78; Si -1.44 0.15 3.23; C 0.10 -2.83 -2.14"}, "hops": [{"top_eV": 2.67, "neighbours_at_the_top_Å": "H 2.12, H 2.34, H 2.47, N 2.54, N 2.60, H 2.67, Si 2.77, Si 3.04", "next_site_eV": 2.01, "neighbours_there_Å": "H 2.25, H 2.38, H 2.50, H 2.56, C 2.58, N 2.59, N 2.85, Si 2.90, C 2.97, N 3.00", "guest_moves_Å": 6.6, "film's_largest_move_Å": 1.7, "lesser_sites_passed": 2}, {"top_eV": 3.95, "neighbours_at_the_top_Å": "H 2.03, H 2.41, N 2.47, N 2.52, Si 2.75", "next_site_eV": 1.24, "neighbours_there_Å": "H 2.37, H 2.38, H 2.58, N 2.68, N 2.78, C 2.85, N 2.91, Si 3.00, C 3.17", "guest_moves_Å": 3.9, "film's_largest_move_Å": 2.6}, {"top_eV": 2.87, "neighbours_at_the_top_Å": "H 2.15, H 2.31, H 2.54, N 2.63, N 2.71, N 2.76, N 2.83", "next_site_eV": 0.53, "neighbours_there_Å": "H 2.32, H 2.44, H 2.50, H 2.51, H 2.53, H 2.70, N 2.96, N 2.99, Si 3.22, C 3.22", "guest_moves_Å": 4.1, "film's_largest_move_Å": 1.4, "lesser_sites_passed": 2}, {"top_eV": 3.18, "neighbours_at_the_top_Å": "H 2.08, H 2.19, H 2.22, C 2.65, N 2.83, Si 2.85, H 2.93", "next_site_eV": 0.28, "neighbours_there_Å": "H 2.52, H 2.73, N 3.08, Si 3.12, N 3.15, N 3.24", "guest_moves_Å": 7.6, "film's_largest_move_Å": 0.8, "lesser_sites_passed": 1}], "film's_bonds_changed_at_the_end": "none", "lasting_change_in_the_film_eV": -0.13}}}, "doubts": ["Some of these results are doubtful; see the notes after them."], "notes_on_the_results": {"doubts": ["At the lowest site in cell 1, in r²SCAN, r²SCAN+rVV10, PBEsol, HSE06 and DD-PBE0, much of the spin lies in the film, away from the guest.", "At the highest top in cell 1, in r²SCAN, r²SCAN+rVV10, PBEsol, HSE06 and DD-PBE0, much of the spin lies in the film, away from the guest.", "At the lowest site in cell 1, the guest binds to or undoes a flaw of the cell's own (C with 5 bonds), which may hold some of the charge, and may be rarer in a real film.", "At the lowest site in cell 2, in r²SCAN, r²SCAN+rVV10, PBEsol and HSE06, a hole lies in the film, or in a new bond between its anions.", "At the lowest site in cell 2, in DD-PBE0, much of the spin lies in the film, away from the guest.", "At the highest top in cell 2, in r²SCAN, r²SCAN+rVV10 and PBEsol, a hole lies in the film, or in a new bond between its anions.", "At the highest top in cell 2, in HSE06 and DD-PBE0, much of the spin lies in the film, away from the guest.", "At the lowest site in cell 2, the guest binds to or undoes a flaw of the cell's own (N with 4 bonds), which may hold some of the charge, and may be rarer in a real film.", "In cell 2 a clearly lower chain also goes 10 Å, but was followed only as far as a shallow site, so the barrier may be too high."]}, "run_times": ["further relaxations at one charge, in r²SCAN at the searches' cutoff, in our DFT code, 2 runs (133 atoms): 815 to 2,196 s each on 16 vCPUs (AMD EPYC, Intel Xeon).", "a stretch of the search for hops, in r²SCAN at the searches' cutoff, in our DFT code, 7 runs (133 atoms): 1,772 to 7,767 s each on 16 vCPUs (AMD EPYC, Intel Xeon).", "searches for saddles and their ends with a learned potential, and not DFT, 4 runs (133 atoms): 112 to 181 s each on one shared H100.", "saddles from proposed paths, in r²SCAN at the searches' cutoff, in our DFT code, 2 runs (133 atoms): 2,361 to 2,473 s each on 16 vCPUs (Intel Xeon).", "bands that could complete a lower chain, in r²SCAN at the searches' cutoff, in our DFT code (133 atoms): 63 s on one H100.", "single points in r²SCAN, with the search for lower states, in our DFT code, 8 runs (132 to 133 atoms): 113 to 1,564 s each on 8 vCPUs (AMD EPYC, Intel Xeon).", "single points in r²SCAN, then r²SCAN+rVV10, then PBEsol, with the search for lower states, in our DFT code, 4 runs (133 atoms): 222 to 528 s each on 8 vCPUs (AMD EPYC, Intel Xeon).", "single points in HSE06, then DD-PBE0, with the search for lower states, in our DFT code, 4 runs (133 atoms): 22 to 32 s each on one H100.", "relaxations of the film with the guest taken out, in r²SCAN at the searches' cutoff, in our DFT code, 2 runs (132 atoms): 218 to 433 s each on 4 vCPUs (AMD EPYC, Intel Xeon).", "a stretch of the search for hops, in r²SCAN at the searches' cutoff, in our DFT code, 2 runs (133 atoms): 304 to 2,602 s each on one H100."]}